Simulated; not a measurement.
{"formula": "LuNiSn", "space_group": "Pnma", "property": "electric field gradients and quadrupole couplings", "method": {"name": "r²SCAN", "program": "our DFT code", "known_error": "In our tests on 74 crystals, 83 quadrupole couplings of various elements lay typically 10% from the measured ones, and within 25% four times in five, though small ones can be far off."}, "notes": ["The gradients are for atoms at rest. Vzz is the tensor's principal value of largest size. A coupling is the size of eQVzz/h, for the isotope's tabulated quadrupole moment Q (Stone, IAEA, INDC(NDS)-0833, 2021).", "Spin–orbit coupling is left out, which can move the gradients at and beside Lu and Sn. In our tests it moved some heavy elements' by next to nothing, and Bi's in Bi₂Se₃ by over half.", "The gradient at Ni is less sure than the known error says. In our repeats of gradients over 0.3 × 10²¹ V/m² that passed our other checks, our DFT code's and VASP's sizes differed by over a quarter at 17 of 48 sites of Ni and 12 of 44 of Ir, against 4% of all others."], "caution": "Some of these results are doubtful; see the notes after them.", "structure": {"cell": {"a": 6.927, "b": 4.391, "c": 7.571}, "sites": [["Lu", "4c", 0.0124, 0.25, 0.2022], ["Ni", "4c", 0.2966, 0.25, 0.9149], ["Sn", "4c", 0.1906, 0.25, 0.5868]], "relaxed_in": "r²SCAN", "starting_structure": "a calculated one from the Materials Project"}, "values": {"sites": {"Lu": {"Vzz_1e21_V_per_m2": -3.87, "asymmetry": 0.37, "Vzz_axis": "at 30° to its shortest bond (to Ni)", "isotope": "175Lu", "quadrupole_coupling_size_MHz": 327, "highest_NQR_line_MHz": 69.1}, "Ni": {"Vzz_1e21_V_per_m2": 1.95, "asymmetry": 0.88, "isotope": "61Ni", "quadrupole_coupling_size_MHz": 7.65, "highest_NQR_line_MHz": 4.29}, "Sn": {"Vzz_1e21_V_per_m2": 10.8, "asymmetry": 0.06}}}, "ground_state": {"method": "r²SCAN", "program": "our DFT code", "energy_above_hull_meV_per_atom": 0, "magnetic_order": "none"}, "notes_on_the_results": {"notes": ["At Ni and Sn, a coarser mesh of k-points may change the gradient by up to a quarter, or by 0.04 × 10²¹ V/m² where it is small.", "Where the asymmetry is near 1, Vzz's sign and axis say little.", "The remaining notes are on the crystal's structure and ground state.", "Learned potentials relaxed some other structures of this formula and put them higher, and DFT didn't calculate them, so one may still be lower."]}, "run_times": {"this_property": ["Our DFT code, r²SCAN single point with electric field gradients, 2 runs (12 atoms): 19 s (400 k-points) and 34 s (840 k-points) on 16 vCPUs (AMD EPYC)."]}}